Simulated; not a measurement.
{"formula": "Sc6RuZn5", "space_group": "Cmmm", "property": "surface energy and work function", "of": {"face": "(1 0 0)", "termination": "Sc6RuZn5, with Sc6RuZn5 at 2.33 Å beneath it as cut"}, "method": {"name": "r²SCAN on a slab", "program": "dft", "known_error": "In our r²SCAN tests, work functions were 0.2 eV too low on average and up to 0.7 (37 faces of 16 crystals), and five elements' mean surface energies within 21% of measurement; compounds' are untested."}, "notes": ["The surface stress is rough: in our test on one face of a metal, it went from 0.8 to 1.9 N/m with the mesh and the thickness.", "The cut breaks 21.5 Sc–Zn (2.84 to 2.90 Å), 12.9 Sc–Sc (3.25 to 3.38 Å), 8.6 Zn–Zn (3.27 to 3.30 Å), 4.3 Ru–Zn (3.30 Å) and 4.3 Sc–Ru (2.83 Å) bonds per nm², for the two new faces together.", "The slab is bare and stoichiometric. A learned potential (PET-OMat) chose its cut and starting positions, from which r²SCAN relaxed it. A reconstruction may have been missed, and no other thickness was tried."], "values": {"surface_energy_J_per_m2": 1.46, "work_function_eV": 3.77, "tensile_surface_stress_averaged_over_directions_N_per_m": 1.3, "outer_atoms_move_out_from_slab_middle_A": {"Zn": {"least": -0.24, "greatest": -0.03}, "Sc": {"least": -0.07, "greatest": 0.1}, "Ru": -0.37}}, "structure": {"cell": {"a": 4.659, "b": 13.97, "c": 6.663}, "sites": [["Sc", "4k", 0, 0, 0.2404], ["Sc", "8n", 0, 0.3375, 0.2435], ["Ru", "2b", 0.5, 0, 0], ["Zn", "2c", 0.5, 0, 0.5], ["Zn", "4i", 0, 0.167, 0], ["Zn", "4j", 0, 0.1677, 0.5]], "relaxed_in": "r²SCAN", "starting_structure": "a calculated one from the Alexandria database", "slab": {"atoms": 60, "thickness_A": 11.6, "surface_cell": {"a": 6.66, "b": 13.97, "gamma": 90.0}}}, "ground_state": {"method": "r²SCAN", "program": "dft", "energy_above_hull_meV_per_atom": 0, "magnetic_order": "none"}, "run_times": {"this_property": ["The learned potential PET-OMat, first guess at the structure, which DFT may not use (12 atoms): 8 s on 4 vCPUs (AMD EPYC).", "The learned potential PET-OMat, screening and relaxations of candidate slabs, 3 runs (at most 112 atoms): from 43 s (1 face) to 3.9 min (14 faces) on 16 vCPUs (AMD EPYC), summing to 6.4 min.", "r²SCAN relaxation in a fixed cell, 3 runs (cell with vacuum): from 52 s (24 atoms, 64 k-points, 4 steps) to 96 s (60 atoms, 18 k-points, 5 steps) on 16 vCPUs (Intel Xeon), summing to 3.5 min.", "r²SCAN single point, 6 runs: from 38 s (12 atoms, 1,440 k-points) to 80 s (12 atoms, 1,008 k-points) on 16 vCPUs (Intel Xeon), summing to 5.2 min.", "Together these used 4.0 vCPU-hours.", "These runs were for 3 cuts of its faces together."]}}